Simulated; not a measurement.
{"formula": "Ca3PdPt8", "space_group": "R3m", "property": "plasma frequency and Fermi velocity", "method": {"name": "r²SCAN", "program": "The DFT code and BoltzTraP2 26.3.1", "known_error": "In our tests on 28 metals, its plasma frequencies missed the measured ones by 13% in the median and were mostly too high, most of all in the magnets Fe and FeSn, at 1.7 and 2.6 times the measured."}, "notes": ["BoltzTraP2 interpolated the bands from 290 irreducible k-points. The sums over the Fermi surface are at 300 K, without spin–orbit coupling. The plasma frequency is Drude's, unscreened. All electrons are taken to have one mean free path λ, which isn't calculated. Correlations that make electrons heavier are left out."], "values": {"plasma_frequency_eV": 4.06, "rms_fermi_velocity_1e5_m_per_s": 5.17, "resistivity_times_mean_free_path_1e-16_ohm_m2": 17.0, "lowest_plasma_frequency_eV": 4.0, "highest_plasma_frequency_eV": 4.08, "resistivity_times_mean_free_path_along_best_axis_1e-16_ohm_m2": 16.6, "resistivity_times_mean_free_path_along_worst_axis_1e-16_ohm_m2": 18.0}, "structure": {"cell": {"a": 5.355, "c": 26.201}, "sites": [["Ca", "3a", 0, 0, 0], ["Ca", "3a", 0, 0, 0.1298], ["Ca", "3a", 0, 0, 0.5138], ["Pd", "3a", 0, 0, 0.6375], ["Pt", "3a", 0, 0, 0.3175], ["Pt", "3a", 0, 0, 0.8178], ["Pt", "9b", 0.1666, 0.8334, 0.4008], ["Pt", "9b", 0.1671, 0.8329, 0.9013]], "relaxed_in": "r²SCAN", "starting_structure": "a calculated one from the Alexandria database"}, "ground_state": {"method": "r²SCAN", "program": "dft", "energy_above_hull_meV_per_atom": 12, "magnetic_order": "none"}, "notes_on_the_results": {"notes": ["The plasma frequency is 4.08 eV in the ab plane and 4.00 along c, with a root mean square of 4.06. On their own k-mesh, these sums have 0.43 states per eV and atom at the Fermi level.", "The resistivity times λ is 16.6 × 10⁻¹⁶ Ω m² in the ab plane and 18.0 along c, with a harmonic mean of 17.0."]}, "run_times": {"this_property": ["r²SCAN single point with band energies (12 atoms, 242 k-points, bands at 48 k-points): 38 s on 4 vCPUs (AMD EPYC).", "r²SCAN single point with band energies, 4 runs (12 atoms, 242 k-points): from 22 s (bands at 98 k-points) to 47 s (bands at 320 k-points) on 16 vCPUs (AMD EPYC), summing to 2.5 min.", "BoltzTraP2, band interpolation and Boltzmann transport, 3 runs (12 atoms, 7 bands): from 5 s (48 irreducible k-points) to 6 s (290 irreducible k-points) on 4 vCPUs (Intel Xeon), summing to 17 s.", "Together these used 44 vCPU-minutes."]}}